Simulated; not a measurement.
{"formula": "LaAu2Zn", "space_group": "Cmcm", "property": "Mössbauer parameters", "of": {"nucleus": "197Au"}, "method": {"name": "r²SCAN", "program": "dft", "known_error": "Those of linear gold(I) were 11 to 38% too small, and those of square-planar gold(III) up to 1.9 mm/s off, most of all where the measured one is near zero."}, "notes": ["Spin–orbit coupling is left out, which can move the gradients at and beside Au. In our tests it moved some heavy elements' by next to nothing, and Bi's in Bi₂Se₃ by over half.", "The line was fitted to shifts from −1.47 to +2.45 mm/s, so one outside that range may be further off."], "caution": "The crystal's structure or ground state is in some doubt; see the notes after the results.", "values": {"sites": {"Au1": {"isomer_shift_mm_per_s": null, "quadrupole_splitting_mm_per_s": 3.93, "Vzz_1e21_V_per_m2": 36.9, "asymmetry": 0.14, "Vzz_axis": "along a"}, "Au2": {"isomer_shift_mm_per_s": null, "quadrupole_splitting_mm_per_s": 1.17, "Vzz_1e21_V_per_m2": 10.1, "asymmetry": 0.76, "Vzz_axis": "along a"}}}, "structure": {"cell": {"a": 4.009, "b": 19.015, "c": 4.648}, "sites": [["La", "4c", 0, 0.101, 0.25], ["Au", "4c", 0, 0.4594, 0.25], ["Au", "4c", 0, 0.7376, 0.25], ["Zn", "4c", 0, 0.3253, 0.25]], "relaxed_in": "r²SCAN", "starting_structure": "a calculated one from the Alexandria database"}, "ground_state": {"method": "r²SCAN", "program": "dft", "energy_above_hull_meV_per_atom": 37, "magnetic_order": "none"}, "notes_on_the_results": {"notes": ["The parameters are for atoms at rest. Velocities are for the γ ray of 77.3 keV. The splitting has the sign of eQVzz, for the ground level's tabulated quadrupole moment Q of +547 mb (Stone, IAEA, INDC(NDS)-0833, 2021). A site's number counts its element's sites in the structure's order.", "At Au1 the isomer shift comes out as +5.43 mm/s.", "At Au2 the isomer shift comes out as +4.06 mm/s.", "By Löwdin's projections in the DFT code, Au1's d orbitals hold 9.65 electrons, and dxy + dx²−y² − (dxz + dyz)/2 − dz² is −0.01, with z along the axis of Vzz; Au2's d orbitals hold 9.73 electrons, and dxy + dx²−y² − (dxz + dyz)/2 − dz² is −0.02, with z along the axis of Vzz. These counts move charge from anions to cations, so they compare only between sites with like neighbours, and to about 0.03 electron. A positive imbalance makes Vzz more positive, but uneven p orbitals, which aren't counted, often outweigh it.", "The isomer shift is against a source in Pt, from the density at the nucleus by a straight line that is fitted to the measured shifts of 12 sites. It misses those by nearly a fifth of their range, so the shift isn't given as a value.", "The remaining notes are on the crystal's structure and ground state.", "The crystal lies 37 meV per atom above another structure of this formula, one built by analogy with a form of PrAu₂Zn, in space group Pnma."]}, "run_times": {"this_property": ["r²SCAN single point with electric field gradients (8 atoms, 2,400 k-points): 4.8 min on 4 vCPUs (Intel Xeon).", "r²SCAN single point with electric field gradients on a coarser k-mesh as a check (8 atoms, 1,188 k-points): 86 s on 4 vCPUs (Intel Xeon).", "r²SCAN single point (8 atoms, 560 k-points): 58 s on 4 vCPUs (Intel Xeon).", "Together these used 29 vCPU-minutes."]}}